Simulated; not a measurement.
{"formula": "C8H8Br2Pt", "space_group": "P2_1/c", "property": "relaxed structure and formation energy", "method": {"name": "r²SCAN+rVV10", "program": "dft", "known_error": "On molecular and organic crystals with hydrogen in our tests, none with a Hubbard U, it put 14 formation energies 0.1 eV per atom below their measured enthalpies, and made volumes 5% too small, on average. Its competing phases and elements may have used any of our builds. Put on one zero, their energies agreed within 0.13 meV per atom in nine of ten, but about one magnetic run in fifty ended in another state."}, "notes": ["The values with spin–orbit coupling rest on a further run, with no atom moved. All the others leave it out.", "The hull is built from a list of measured and predicted phases of these elements, in the same method. Most of those were relaxed by a learned potential and then loosely by DFT, which in a few left the potential's cell as it was.", "In our tests the cohesive energies of 22 transition metals missed by 0.4 eV per atom on average, and a compound carries its elements' errors in proportion.", "The formation energy leaves out zero-point energy, which matters with so much hydrogen.", "The cohesive energy is relative to free atoms, and not to free molecules.", "An organic compound can lie far above the hull and still keep, since its bonds change only over high barriers.", "The groups are judged by their atoms' distances, and leave out bonds to metals.", "A label such as C1 counts that element's sites, in the structure's order.", "Our list of phases has no other structure of this formula, so none was compared.", "In a crystal of molecules, the gap in r²SCAN+rVV10 was typically 35 to 45% narrower than by G₀W₀ in our tests."], "structure": {"cell": {"a": 8, "b": 9.851, "c": 12.789, "beta": 118.25}, "sites": [["Pt", "4e", 0.0621, 0.1915, 0.1598], ["C", "4e", 0.0663, 0.4997, 0.3362], ["C", "4e", 0.0919, 0.5925, 0.2607], ["C", "4e", 0.1812, 0.6993, 0.5144], ["C", "4e", 0.2066, 0.7064, 0.9396], ["C", "4e", 0.2189, 0.0299, 0.9574], ["C", "4e", 0.2714, 0.6675, 0.2985], ["C", "4e", 0.2732, 0.5646, 0.5416], ["C", "4e", 0.3239, 0.737, 0.8818], ["H", "4e", -0.0036, 0.585, 0.1658], ["H", "4e", 0.0479, 0.5742, 0.7053], ["H", "4e", 0.1344, 0.7396, 0.5753], ["H", "4e", 0.1791, 0.6001, 0.949], ["H", "4e", 0.2824, 0.1304, 0.9742], ["H", "4e", 0.3563, 0.6438, 0.255], ["H", "4e", 0.3839, 0.5467, 0.632], ["H", "4e", 0.4522, 0.678, 0.9084], ["Br", "4e", 0.2248, 0.3688, 0.1073], ["Br", "4e", 0.3635, 0.1254, 0.3295]], "relaxed_in": "r²SCAN+rVV10", "before_relaxation": {"source": "a measured one from the Crystallography Open Database", "space_group": "P2_1/c", "cell": {"a": 8.118, "b": 10.085, "c": 13.106, "beta": 118.5}, "sites": [["Pt", "4e", 0.0589, 0.193, 0.1579], ["C", "4e", 0.0673, 0.5047, 0.3378], ["C", "4e", 0.0914, 0.5949, 0.2648], ["C", "4e", 0.1861, 0.7001, 0.5124], ["C", "4e", 0.206, 0.7086, 0.9409], ["C", "4e", 0.2189, 0.0212, 0.9586], ["C", "4e", 0.27, 0.6682, 0.3006], ["C", "4e", 0.2718, 0.5679, 0.537], ["C", "4e", 0.3222, 0.7402, 0.8814], ["H", "4e", 0.0179, 0.5765, 0.1815], ["H", "4e", 0.0197, 0.5687, 0.7006], ["H", "4e", 0.1648, 0.7379, 0.574], ["H", "4e", 0.2005, 0.615, 0.9593], ["H", "4e", 0.2761, 0.104, 0.977], ["H", "4e", 0.3441, 0.6493, 0.266], ["H", "4e", 0.3666, 0.5486, 0.6114], ["H", "4e", 0.4329, 0.6938, 0.9027], ["Br", "4e", 0.2178, 0.3648, 0.1045], ["Br", "4e", 0.3583, 0.1268, 0.322]]}}, "values": {"formation_energy_eV_per_atom": 0.003, "energy_above_hull_meV_per_atom": 185, "cohesive_energy_eV_per_atom": 4.71, "band_gap_eV": 2.47, "gap_is_direct": true, "least_direct_gap_eV": 2.47, "density_g_per_cm3": 3.43, "volume_Å3_per_atom": 11.68, "magnetic_order": "none", "formation_energy_with_spin_orbit_eV_per_atom": 0.006, "band_gap_with_spin_orbit_eV": 2.45, "least_direct_gap_with_spin_orbit_eV": 2.45, "covalent_groups_of_non_metals_per_formula_unit": {"C8H8": 1}, "dimensions_of_bonding": 0, "is_polar": false, "nearest_neighbours_Å": {"C–H": 1.08, "Pt–C": 2.16, "Pt–Br": 2.45}, "neighbours": {"Pt": "4 C (3 at 2.16 and 1 at 2.17 Å) and 2 Br at 2.45 Å", "C1, C2, C3 and C4": "1 H at 1.09 Å, 2 C at 1.41 to 1.48 Å (C–C–C 122°) and 1 Pt at 2.16 to 2.17 Å", "C5, C6, C7 and C8": "1 H at 1.08 to 1.09 Å and 2 C at 1.33 to 1.48 Å (C–C–C 120 to 121°)", "H1, H2, H3, H4, H5, H6, H7 and H8": "1 C at 1.08 to 1.09 Å", "Br1 and Br2": "1 Pt at 2.45 Å"}, "lowest_mixture_of_other_formulas": [{"formula": "CH4", "space_group": "I-43m", "share_of_atoms": 0.526, "formation_energy_eV_per_atom": -0.258, "structure_is_from": "the Materials Project"}, {"formula": "C", "share_of_atoms": 0.316}, {"formula": "PtBr3", "space_group": "R-3", "share_of_atoms": 0.105, "formation_energy_eV_per_atom": -0.322, "structure_is_from": "the Materials Project"}, {"formula": "PtBr", "space_group": "R-3m", "share_of_atoms": 0.053, "formation_energy_eV_per_atom": -0.238, "structure_is_from": "Alexandria"}], "energy_above_that_mixture_meV_per_atom": 185}, "measured": ["Measured at an unlisted temperature: a = 8.118 Å, b = 10.085 Å, c = 13.106 Å and β = 118.50° (Song et al., Zeitschrift für Kristallographie - New Crystal Structures 222, 291, 2007; COD 8102155). The relaxed volume is 5.8% smaller. In the measured cell, the relaxed fractional coordinates put every atom but H within 0.09 Å of its measured place, and every H within 0.28 Å. A measured place of H is often rough, above all where it was found with X-rays, which hardly see H and put it too near the atom that it is bonded to."], "notes_on_the_results": {"notes": ["DFT reaches this structure both by itself and after a learned potential has taken the relaxation's first steps. No distortion of lower symmetry was looked for, except any that an order of spins or orbitals brings, so the crystal may be unstable against one.", "Its volume ends 6% smaller than in the measured structure from which it began. The calculation leaves out thermal and zero-point expansion.", "The strongest bonds, judged by their lengths, form separate PtC₈H₈Br₂ groups, and the shortest contact between those is H–H at 2.35 Å. Between atoms other than H it is C–Br at 3.40 Å.", "The formation energy is relative to fcc Pt, graphite, H₂ molecules and solid Br₂.", "No moments survive from a start with parallel spins.", "The band gap is direct, at Γ."]}, "run_times": {"relaxation_and_ground_state": ["The learned potential PET-MAD, first guess at the structure, which DFT may not use (76 atoms): 44 s on 4 vCPUs (AMD EPYC).", "r²SCAN+rVV10 single point, 3 runs (76 atoms, 12 k-points): from 16 s to 28 s (spin-polarised) on 16 vCPUs (Intel Xeon), summing to 66 s.", "r²SCAN+rVV10 relaxation, 3 runs (76 atoms): from 25 s (54 k-points, 2 steps) to 48 s (12 k-points, 13 steps) on 16 vCPUs (Intel Xeon), summing to 1.9 min.", "r²SCAN+rVV10 single point with band energies, 2 runs (76 atoms, 12 k-points): 12 s (bands at 22 k-points) and 51 s (bands at 59 k-points) on 16 vCPUs.", "r²SCAN+rVV10+SOC single point with band energies (76 atoms, 12 k-points, bands at 12 k-points): 50 s on 16 vCPUs (Intel Xeon).", "Together these used 80 vCPU-minutes."]}}